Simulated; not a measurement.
{"formula": "Nb2Ru3Si2", "space_group": "R3m", "property": "Seebeck coefficient against doping and temperature", "of": {"carriers": "electrons"}, "method": {"name": "Boltzmann equation at a constant relaxation time, on r²SCAN's bands with spin–orbit coupling", "program": "The DFT code and BoltzTraP2 26.3.1", "known_error": "In our tests on 18 doped crystals with gaps under 1 eV in r²SCAN, it missed 76 measured coefficients by 24 μV/K in the median, and nine in ten by under 100."}, "notes": ["BoltzTraP2 interpolated the bands from 253 k-points that symmetry leaves distinct, and misses further points near the edges by about 2 meV.", "In an intermetallic compound of a transition metal, HSE06 can make the gap far too wide.", "The undoped values hang on the gap, and the coefficient above all on the assumption that electrons and holes have the same relaxation time.", "Each mass is that of one parabolic band with as many electrons and the same conductivity or Seebeck coefficient. Those are of the electrons alone, and count the undoped crystal's own among them.", "The values without an axis are for grains of all orientations side by side.", "While one sign of carrier conducts, the coefficient depends on how the relaxation time changes with energy, and not on its length. The second set of values has scattering in proportion to the density of states, which in doped crystals missed measurements by more, nearly always falling short, and sometimes had the wrong sign.", "The highest power factor is sought among the dopings of 10¹⁷ to 10²¹ per cm³ that give the coefficient the carriers' own sign, and leave the Fermi level within 0.5 eV of the gap.", "Doping only moves the Fermi level in the static crystal's bands, which is crude at 10²¹ per cm³. Phonon drag and polarons are left out, and whether the crystal can be so doped or so heated isn't calculated.", "The remaining notes are on the crystal's structure and ground state.", "In an intermetallic compound, boride, carbide or silicide of a transition metal, the gap in r²SCAN can be too wide as well as too narrow."], "caution": "Some of these results are doubtful; see the notes after them.", "values": {"net_doping_per_cm3": [1e+18, 1e+19, 1e+20, 1e+21], "seebeck_coefficient_microvolt_per_K": {"300 K": [-389, -244, -87, -22], "600 K": [-123, -205, -151, -43], "900 K": [-88, -109, -167, -63]}, "seebeck_coefficient_with_scattering_by_density_of_states_microvolt_per_K": {"300 K": [-361, -195, -53, -1], "600 K": [-223, -221, -103, -4], "900 K": [-178, -176, -131, -9]}, "seebeck_coefficient_by_axis_microvolt_per_K": {"a": {"300 K": [-369, -244, -88, -22], "600 K": [-61, -170, -151, -43], "900 K": [-44, -70, -160, -64]}, "c": {"300 K": [-422, -243, -87, -21], "600 K": [-252, -265, -151, -42], "900 K": [-175, -184, -180, -61]}}, "conductivity_over_relaxation_time_1e18_per_ohm_m_s": {"300 K": [0.11, 0.93, 8.6, 57], "600 K": [1.0, 1.4, 8.1, 56], "900 K": [4.0, 4.2, 8.5, 52]}, "conductivity_over_relaxation_time_by_axis_1e18_per_ohm_m_s": {"a": {"300 K": [0.098, 0.84, 7.8, 53], "600 K": [1.1, 1.4, 7.4, 51], "900 K": [4.0, 4.2, 7.9, 48]}, "c": {"300 K": [0.12, 1.1, 10, 66], "600 K": [1.0, 1.5, 9.5, 64], "900 K": [4.0, 4.4, 9.7, 60]}}, "undoped_seebeck_coefficient_microvolt_per_K": {"300 K": -179, "600 K": -107, "900 K": -85}, "undoped_seebeck_coefficient_with_scattering_by_density_of_states_microvolt_per_K": {"300 K": -310, "600 K": -220, "900 K": -178}, "undoped_seebeck_coefficient_by_axis_microvolt_per_K": {"a": {"300 K": -65, "600 K": -43, "900 K": -41}, "c": {"300 K": -452, "600 K": -246, "900 K": -174}}, "undoped_conductivity_over_relaxation_time_1e18_per_ohm_m_s": {"300 K": 0.042, "600 K": 1.0, "900 K": 4.0}, "undoped_conductivity_over_relaxation_time_by_axis_1e18_per_ohm_m_s": {"a": {"300 K": 0.045, "600 K": 1.1, "900 K": 4.0}, "c": {"300 K": 0.037, "600 K": 0.97, "900 K": 4.0}}, "undoped_carriers_of_each_sign_per_cm3": {"300 K": 3.1e+17, "600 K": 8.5e+18, "900 K": 3.8e+19}, "fermi_level_above_the_conduction_band_bottom_eV": {"300 K": [-0.06, 0.0, 0.11, 0.44], "600 K": [-0.07, -0.05, 0.09, 0.43], "900 K": [-0.04, -0.03, 0.06, 0.41]}, "conductivity_mass_in_electron_masses": {"300 K": [0.3, 0.3, 0.33, 0.49], "600 K": [0.33, 0.33, 0.35, 0.51], "900 K": [0.36, 0.37, 0.38, 0.54]}, "seebeck_mass_in_electron_masses": {"300 K": [0.64, 0.65, 0.66, 0.72], "600 K": [0.66, 0.66, 0.68, 0.71], "900 K": [0.68, 0.68, 0.69, 0.71]}, "highest_power_factor_over_relaxation_time_1e10_W_per_m_K2_s": {"300 K": 7.2, "600 K": 19, "900 K": 31}, "doping_at_that_power_factor_per_cm3": {"300 K": 4e+19, "600 K": 1e+20, "900 K": 3e+20}, "seebeck_coefficient_at_that_power_factor_microvolt_per_K": {"300 K": -138, "600 K": -134, "900 K": -127}, "gap_of_these_bands_eV": 0.21}, "structure": {"cell": {"a": 4.24, "c": 20.675}, "sites": [["Nb", "3a", 0, 0, 0], ["Nb", "3a", 0, 0, 0.4889], ["Ru", "3a", 0, 0, 0.1217], ["Ru", "3a", 0, 0, 0.6185], ["Ru", "3a", 0, 0, 0.871], ["Si", "3a", 0, 0, 0.2504], ["Si", "3a", 0, 0, 0.7412]], "relaxed_in": "r²SCAN", "starting_structure": "a calculated one from the Open Quantum Materials Database"}, "ground_state": {"method": "r²SCAN", "program": "dft", "energy_above_hull_meV_per_atom": 45, "magnetic_order": "none"}, "notes_on_the_results": {"notes": ["The undoped crystal's own electrons and holes change the coefficient by 10 μV/K or more up to 10¹⁸ per cm³ at 300 K, up to 10¹⁹ at 600 K and up to 10²⁰ at 900 K, and the second set's often at heavier doping and lower temperature too. Those values hang on the gap, and on giving electrons and holes the same relaxation time. HSE06 gives these bands a gap of 0.65 eV.", "The bands have a gap of 0.21 eV, against a gap of 0.24 eV without spin–orbit coupling.", "Within 0.3 eV of their bottom, the conduction bands have minima at the zone-boundary point k = (0, 0.5, 1) (3 valleys). Here k is in the reciprocal axes of the conventional cell. Valleys with a barrier of under 15 meV between them count as one."]}, "run_times": {"this_property": ["r²SCAN+SOC single point with band energies, 3 runs (7 atoms, 196 k-points): from 9 s (bands at 48 k-points) to 57 s (bands at 113 k-points) on 16 vCPUs, summing to 76 s.", "BoltzTraP2, band interpolation and Boltzmann transport (7 atoms, 16 bands, 253 irreducible k-points): 8 s on 4 vCPUs (AMD EPYC).", "BoltzTraP2, band interpolation and search for valleys (7 atoms, 16 bands, 253 irreducible k-points): 4 s on 4 vCPUs (AMD EPYC).", "Together these used 21 vCPU-minutes."]}}